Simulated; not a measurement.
{"formula": "GdCl3", "space_group": "Cmcm", "property": "refractive index and optical absorption", "method": {"name": "r²SCAN+rVV10 by independent particles, moved to HSE06's gap, without excitons, local fields, phonons or spin–orbit coupling", "program": "dft", "known_error": "We have no test on magnets, and in our tests on 54 other crystals with direct gaps over 1.2 eV, it missed the refractive index measured below the gap by 3% on average."}, "notes": ["In a magnet one shift for all transitions is crude, and those within an ion's own shell, which colour many such crystals, are missing. Local fields would lower the index and the absorption most for light polarised perpendicular to its layers. In our tests on four layered semiconductors, that index less the one within the layers was 0.2 to 0.6 too high, so a large birefringence may be half the real one, and a small one many times too small or of the wrong sign. r²SCAN+rVV10 misplaces the f levels of Gd, so the transitions from or to them are unreliable.", "The onsets rest on HSE06's gap, which is too narrow in such halides, and leave out excitons, which lower a real edge and so take back part of that error. In our tests on five, that gap lay from 1.5 eV under the measured edge of absorption to 0.3 above it.", "The remaining notes are on the crystal's structure and ground state.", "The gap of a halide in r²SCAN+rVV10 is typically 25 to 35% too narrow, by our tests.", "r²SCAN+rVV10 can choose the wrong magnetic order, or give one to a crystal that really has none."], "caution": "The crystal's structure or ground state is in some doubt; see the notes after the results.", "values": {"refractive_index_at_long_wavelengths": 1.91, "electronic_permittivity": 3.66, "refractive_index_at_589_nm": 1.95, "refractive_index_at_589_nm_by_polarisation": {"along a": 1.99, "along b": 1.9, "along c": 1.95}, "birefringence_at_long_wavelengths": 0.088, "birefringence_at_589_nm": 0.095, "abbe_number": 38, "onset_of_direct_absorption_at_1_per_μm_eV": 4.84, "onset_above_band_gap_eV": 0.28, "onset_of_direct_absorption_at_10_per_μm_eV": 5.51, "direct_absorption_at_589_nm_per_μm": 0, "efficiency_of_an_ideal_solar_cell_0.5_μm_thick_by_direct_absorption_percent": 0.0}, "structure": {"cell": {"a": 3.865, "b": 11.682, "c": 8.512}, "sites": [["Gd", "4c", 0, 0.2434, 0.25], ["Cl", "4c", 0, 0.5829, 0.25], ["Cl", "8f", 0, 0.1465, 0.5655]], "relaxed_in": "r²SCAN+rVV10", "starting_structure": "a calculated one from the Open Quantum Materials Database"}, "ground_state": {"method": "r²SCAN+rVV10", "program": "dft", "energy_above_hull_meV_per_atom": 0, "magnetic_order": "ferromagnetic", "kind_of_order_is_decided_in_this_method": false}, "notes_on_the_results": {"notes": ["Every transition is moved up by 1.28 eV, which makes the least direct gap 4.73 eV, as in HSE06. The band gap in HSE06 is 4.56 eV, and without a phonon or the flip of a spin nothing is absorbed between the two.", "The transition across r²SCAN+rVV10's least direct gap, at Γ, is weak: its Kane energy 2|p|²/m is 0.11 eV, as a mean over polarisations (0.00 along a, 0.00 along b and 0.32 along c). That is summed over the 3 transitions within about 0.03 eV of the lowest. The first transition at that point whose mean Kane energy is 1 eV or more lies 1.70 eV higher.", "Some polarisation reaches 1 per μm at 4.79 eV, and at 4.92 eV all of them do, a spread of 0.13 eV. By axis, it is first reached at 4.82 eV along a, 4.92 eV along b and 4.79 eV along c.", "Up to 12 eV, the mean ε₂, smoothed by 0.1 eV, has peaks of 0.77 at 5.5 eV and 6.4 at 8.6 eV.", "The remaining notes are on the crystal's structure and ground state.", "The magnetic order is undecided, since the lowest states are too close to rank with confidence."]}, "run_times": {"this_property": ["HSE06 single point with band energies (8 atoms, 45 k-points, bands at 6 k-points, spin-polarised): 31 s on 16 vCPUs (Intel Xeon).", "r²SCAN+rVV10 single point with independent-particle optics (8 atoms, 240 k-points, 60-point k-mesh for the optics, 106 bands, k·p interpolation between the k-points, spin-polarised): 36 s on 16 vCPUs (Intel Xeon).", "r²SCAN+rVV10 single point with independent-particle optics (8 atoms, 240 k-points, 1 k-point for the optics, 41 empty bands, spin-polarised): 42 s on 16 vCPUs (Intel Xeon).", "Together these used 29 vCPU-minutes."]}}